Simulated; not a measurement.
{"formula": "La2S3", "space_group": "Pnma", "property": "relaxed structure and ground state", "method": {"name": "optB86b-vdW", "program": "VASP 6.6.1", "in_general": "The crystal is relaxed with density functional theory in VASP, a plane-wave PAW code, using optB86b-vdW, a nonlocal van der Waals functional, with spin. DFT starts from a learned potential's guess (PET-MAD or PET-OMat) where that lies near the starting structure, and from the starting structure too where the guess goes far. A few collinear magnetic orders are tried wherever a moment survives, and the relaxation keeps the starting symmetry unless such an order lowers it. All this is at 0 K, for perfectly ordered crystals, without zero-point energy, spin–orbit coupling or a Hubbard U. VASP gives the energies, forces and stresses, and our own optimiser moves the atoms and the cell, with the stress corrected for the finite cutoff."}, "structure": {"cell": {"a": 7.551, "b": 4.14, "c": 15.764}, "sites": [["La", "4c", 0.1438, 0.25, 0.2046], ["La", "4c", 0.2647, 0.25, 0.9559], ["S", "4c", 0.009, 0.25, 0.3899], ["S", "4c", 0.146, 0.25, 0.78], ["S", "4c", 0.3712, 0.25, 0.567]], "relaxed_in": "optB86b-vdW", "starting_structure": "a measured one from the Crystallography Open Database", "before_relaxation": {"space_group": "Pnma", "cell": {"a": 7.66, "b": 4.22, "c": 15.95}, "sites": [["La", "4c", 0.146, 0.25, 0.204], ["La", "4c", 0.265, 0.25, 0.955], ["S", "4c", 0.009, 0.25, 0.391], ["S", "4c", 0.144, 0.25, 0.779], ["S", "4c", 0.371, 0.25, 0.566]]}}, "values": {"volume_Å3_per_atom": 24.64, "density_g_per_cm3": 5.04, "formation_energy_eV_per_atom": -2.325, "band_gap_eV": 0.97, "least_direct_gap_eV": 0.97, "magnetic_order": "none"}, "measured": ["Measured at an unlisted temperature: a = 7.660 Å, b = 4.220 Å and c = 15.950 Å (Materials Research Bulletin 4, 227, 1969; COD 1527122). The relaxed volume is 4.4% smaller. In the measured cell, the relaxed fractional coordinates put every atom within 0.03 Å of its measured place."], "notes_on_the_results": {"notes": ["Relaxed La₂S₃: space group Pnma, 20 atoms in the primitive cell, 24.64 Å³ per atom, 5.04 g/cm³", "Neighbours: La1 has 8 S at 2.87 to 3.13 Å. La2 has 7 S at 2.88 to 3.05 Å. S1 has 5 La at 2.88 to 3.13 Å. S2 has 5 La (2 at 2.87, 1 at 2.91 and 2 at 3.02 Å). S3 has 5 La (2 at 2.90, 1 at 2.99 and 2 at 3.00 Å).", "Formation energy: −2.325 eV per atom, from double hcp La (space group P6_3/mmc) and orthorhombic S₈ (space group Fddd).", "Magnetism: no moments survive from a start with parallel spins.", "Band gap (optB86b-vdW): 0.97 eV, direct, at Γ."]}, "run_times": {"this_calculation": ["VASP, optB86b-vdW single point, 3 runs (20 atoms): from 2.6 min (12 k-points, spin-polarised, light settings) to 3.5 min (40 k-points) on 32 vCPUs (AMD EPYC), summing to 9.4 min.", "The learned potential PET-OMat, finite-difference Hessian to precondition DFT's relaxation, 2 runs (20 atoms): 9 to 11 s each on 4 vCPUs (AMD EPYC).", "VASP, optB86b-vdW relaxation, 2 runs (20 atoms): 5.5 min (12 k-points, 4 steps) and 6.0 min (24 k-points, 3 steps) on 32 vCPUs (AMD EPYC).", "VASP, optB86b-vdW single point with band energies (20 atoms, 40 k-points, bands at 90 k-points): 15 min on 32 vCPUs (AMD EPYC).", "Together these used 19 vCPU-hours."]}}